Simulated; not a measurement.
{"material": "amorphous Al₅₇B₃₅Si₈ oxide", "nominal_atomic_percent": {"Al": 22.44, "B": 13.78, "O": 60.63, "Si": 3.15}, "how_its_cells_were_made": "The learned potential PET-MAD-S 1.6 cooled 6 melts of about 100 atoms (starting temperature 3400 to 3900 K) at 92 to 110 K/ps, with its pressure corrected to DFT's, to 45% of their starting temperature, and then to 300 K in a few ps. VASP, in r²SCAN+rVV10 without spin, then relaxed each glass's atoms and volume at 0 K. Springs kept the hot anions from pairing. So fast a quench leaves more disorder than a real glass has, and the composition may really crystallise or unmix.", "cell": "Number 2 of 6. One cell's values scatter about the glass's.", "atoms_in_the_cell": {"Al": 22, "B": 14, "O": 60, "Si": 3}, "structure": {"method": "A learned potential's quench, last relaxed in r²SCAN+rVV10 by our DFT code.", "cubic_cell_side_angstrom": 10.294, "positions_angstrom": {"Al": [[4.81, 8.41, 9.56], [2.15, 8.47, 5.95], [1.27, 6.21, 1.9], [2.06, 3.72, 5.56], [7.06, 2.42, 2.78], [6.23, 0.81, 0.64], [0.57, 1.1, 5.61], [1.76, 7.57, 8.91], [10.27, 3.85, 3.77], [3.76, 5.76, 0.09], [0.56, 4.67, 8.26], [7.37, 8.91, 8.64], [1.77, 0.76, 1.05], [3.61, 4.99, 7.83], [4.27, 8.8, 1.77], [0.48, 1.97, 8.74], [2.73, 10.16, 3.79], [5.21, 4.46, 2.81], [9.77, 7.78, 7.62], [7.74, 6.6, 6.47], [1.36, 3.59, 1.0], [9.43, 0.91, 1.85]], "B": [[7.97, 2.84, 4.94], [0.35, 6.25, 5.42], [7.59, 5.23, 1.62], [5.28, 5.69, 5.36], [9.05, 7.06, 2.28], [4.82, 8.7, 4.4], [3.21, 5.64, 3.74], [2.73, 1.63, 7.09], [4.82, 1.76, 3.38], [8.08, 1.27, 8.9], [8.59, 0.74, 4.63], [4.87, 8.71, 6.79], [2.71, 0.01, 8.86], [8.4, 3.08, 7.33]], "O": [[3.61, 8.27, 6.89], [0.1, 9.95, 1.07], [1.53, 10.05, 5.08], [5.4, 3.0, 3.75], [2.71, 6.53, 2.9], [7.94, 3.5, 6.08], [2.76, 4.44, 4.13], [1.27, 1.57, 7.19], [8.04, 8.24, 7.16], [4.7, 5.74, 3.97], [8.15, 6.03, 2.55], [3.72, 1.26, 3.9], [7.84, 1.51, 1.43], [7.4, 1.57, 4.57], [3.36, 0.66, 7.83], [5.53, 8.82, 5.57], [0.46, 4.51, 2.24], [0.86, 2.56, 4.69], [1.73, 0.73, 9.54], [5.55, 8.96, 7.97], [7.2, 0.28, 9.37], [1.47, 6.98, 5.37], [9.19, 0.35, 3.5], [5.67, 1.2, 2.44], [2.13, 5.24, 0.68], [4.42, 4.39, 1.25], [6.83, 4.18, 2.14], [0.8, 3.48, 9.6], [5.32, 8.69, 3.16], [0.56, 1.96, 1.67], [0.98, 7.63, 0.33], [0.29, 6.37, 8.46], [3.03, 9.06, 9.31], [3.58, 3.75, 9.13], [3.42, 8.71, 4.47], [7.59, 5.73, 7.99], [9.49, 6.75, 6.03], [6.56, 6.08, 5.35], [9.18, 0.73, 5.85], [3.22, 2.5, 6.25], [0.33, 4.93, 5.07], [8.55, 3.31, 3.77], [9.67, 3.41, 7.66], [5.41, 2.19, 10.29], [9.22, 8.64, 9.22], [6.61, 7.64, 9.65], [3.06, 6.4, 8.8], [2.84, 2.39, 0.97], [4.19, 7.4, 0.69], [7.6, 2.25, 8.06], [7.69, 5.39, 0.28], [8.7, 8.0, 1.34], [5.28, 5.51, 9.31], [10.28, 7.05, 2.79], [9.36, 1.15, 9.24], [2.74, 9.88, 2.03], [4.49, 5.31, 6.36], [5.19, 9.68, 0.51], [1.95, 4.54, 7.16], [1.08, 8.57, 7.5]], "Si": [[4.13, 3.08, 0.18], [9.92, 8.54, 0.41], [6.79, 6.02, 9.35]]}}, "density": {"method": "The volume that VASP's r²SCAN+rVV10 gave after the learned potential's quench.", "known_error": "It was 4% from the measured density (root mean square) in 45 oxide glasses and dense films.", "g_per_cm3": 2.72}, "thermal_conductivity": {"method": "Calculated by the harmonic theory of Allen and Feldman, in r²SCAN+rVV10 without spin, by our plane-wave PAW DFT code. That relaxed the cell's atoms again at its volume, to 0.003 eV/Å, and found its force constants by perturbation theory, at 500 eV and Γ. They were interpolated to 4×4×4 wavevectors, with the long-ranged forces of the Born charges. A mode's diffusivity sums its couplings to the others by the heat flux, and we gave that sum's delta function a Gaussian's standard deviation of 1.7 meV, which is four spacings of the lower half of the modes. The modes have Bose–Einstein statistics, and the structure is frozen at every temperature. Anharmonicity, the long free paths of sound waves, any electrons' heat and a film's interfaces are left out.", "known_error": "It usually reads low, and it failed its check on films. For about 55 bulk oxide glasses at room temperature, it gave a median 0.8 of the measured value, and 0.65 to 1.1 for eight in ten. About a quarter of those were measured as diffusivities, which we multiplied by our own heat capacities. For 19 oxide and nitride films the median was 0.8 too, but that range was 0.5 to 1.6, and it predicted the changes between one laboratory's films no better than assuming none. In–Zn and In–Ga–Zn oxides read 0.45 to 0.75, and no oxide of Hf or Zr could be checked. Other temperatures are nearly unchecked, and the cold values can be much lower still, as Si₃N₄'s was at 100 K.", "at_300_k_w_per_m_k": 1.0, "along_x_y_and_z_at_300_k_w_per_m_k": [1.01, 0.943, 1.05], "by_temperature_w_per_m_k": {"100 K": 0.428, "150 K": 0.64, "200 K": 0.799, "250 K": 0.916, "300 K": 1.0, "400 K": 1.12, "500 K": 1.18, "600 K": 1.23}}, "dielectric_response": {"method": "Perturbation theory in r²SCAN+rVV10 by our DFT code, on a shifted 2×2×2 mesh, with the ions' part from the harmonic modes at Γ. One soft mode can dominate that part in a cell.", "known_error": "These weren't themselves checked against measurements. In 356 oxide cells both constants were a median 2% above those of a method in VASP, whose static constant erred by about 25% against measured oxides. That one was 1.6 to 1.8 times too high for five of nine films with much La or Zr, and only 0.4 to 0.6 of the four highest measured constants, those of Nb₂O₅, SrTa₂O₆, LaLuO₃ and a bismuth borate.", "electronic_dielectric_constant": 2.58, "static_dielectric_constant": 6.92, "mean_born_charges_e": {"Al": 2.8, "B": 2.15, "O": -1.69, "Si": 3.11}}, "run_times": ["r²SCAN+rVV10 relaxation, perturbation theory with a field and Allen–Feldman sums in our DFT code (99 atoms): 334 s on 16 vCPUs (AMD EPYC)."]}